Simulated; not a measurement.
{"formula": "Rb5O2I", "space_group": "Cmcm", "property": "electric field gradients and quadrupole couplings", "method": {"name": "r²SCAN+rVV10", "program": "dft", "known_error": "In our tests on 74 crystals, 83 quadrupole couplings of various elements lay typically 10% from the measured ones, and within 25% four times in five, though small ones can be far off."}, "notes": ["The gradients are for atoms at rest. Vzz is the tensor's principal value of largest size. A coupling is the size of eQVzz/h, for the isotope's tabulated quadrupole moment Q (Stone, IAEA, INDC(NDS)-0833, 2021). A site's number counts its element's sites in the structure's order.", "Spin–orbit coupling is left out, which can move the gradients at and beside I. In our tests it moved some heavy elements' by next to nothing, and Bi's in Bi₂Se₃ by over half."], "caution": "Some of these results are doubtful; see the notes after them.", "values": {"sites": {"Rb1": {"Vzz_1e21_V_per_m2": -17.5, "asymmetry": 0.13, "isotope": "87Rb", "quadrupole_coupling_size_MHz": 56.4, "highest_NQR_line_MHz": 28.3}, "Rb2": {"Vzz_1e21_V_per_m2": -6.79, "asymmetry": 0.6, "isotope": "87Rb", "quadrupole_coupling_size_MHz": 21.9, "highest_NQR_line_MHz": 11.6}, "Rb3": {"Vzz_1e21_V_per_m2": 13.6, "asymmetry": 0.43, "isotope": "87Rb", "quadrupole_coupling_size_MHz": 43.9, "highest_NQR_line_MHz": 22.6}, "O": {"Vzz_1e21_V_per_m2": -1.74, "asymmetry": 0.97, "isotope": "17O", "quadrupole_coupling_size_MHz": 1.08, "highest_NQR_line_MHz": 0.287}, "I": {"Vzz_1e21_V_per_m2": -2.98, "asymmetry": 0.86, "Vzz_axis": "along a", "isotope": "127I", "quadrupole_coupling_size_MHz": 49.6, "highest_NQR_line_MHz": 13.4}}}, "structure": {"cell": {"a": 5.805, "b": 12.729, "c": 14.367}, "sites": [["Rb", "4c", 0, 0.1892, 0.25], ["Rb", "8f", 0, 0.053, 0.6084], ["Rb", "8f", 0, 0.3347, 0.5264], ["O", "8f", 0, 0.1459, 0.0589], ["I", "4c", 0, 0.4836, 0.25]], "relaxed_in": "r²SCAN+rVV10", "starting_structure": "a calculated one from the Alexandria database"}, "ground_state": {"method": "r²SCAN+rVV10", "program": "dft", "energy_above_hull_meV_per_atom": 67, "magnetic_order": "none"}, "notes_on_the_results": {"notes": ["By Löwdin's projections, I's p orbital along the axis of Vzz holds 1.90 electrons, and the two across it 1.90 each on average. These counts move charge from anions to cations, so they compare only between sites with like neighbours, and to about 0.03 electron. In our tests an imbalance of under 0.2 electron followed the gradient poorly.", "Where the asymmetry is near 1, Vzz's sign and axis say little.", "The remaining notes are on the crystal's structure and ground state.", "At its size, the gap in r²SCAN+rVV10 is typically 20 to 40% too narrow, by our tests, and can be under half the real one."]}, "run_times": {"this_property": ["r²SCAN+rVV10 single point with electric field gradients (16 atoms, 80 k-points): 14 s on 16 vCPUs (Intel Xeon).", "r²SCAN+rVV10 single point (16 atoms, 80 k-points): 19 s on 16 vCPUs (Intel Xeon).", "Together these used 8.8 vCPU-minutes."]}}